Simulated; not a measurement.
{"formula": "CdAs2", "space_group": "I4_122", "property": "self-trapping of a carrier as a small polaron", "of": {"carrier": "hole"}, "method": {"name": "r²SCAN+rVV10 supercell at one k-point, searched from several distortions in PBEsol, with the carrier's self-interaction avoided by taking its energy from an orbital of the distorted, neutral cell and its forces from a run with a twentieth of it", "program": "VASP 6.6.1, with our DFT code for the permittivities", "known_error": "In 34 cases in oxides and halides, of which only three were free holes, it agreed with measurement on whether a carrier traps itself."}, "caution": "The crystal's structure or ground state is in some doubt; see the notes after the results.", "structure": {"cell": {"a": 7.981, "c": 4.691}, "sites": [["Cd", "4a", 0, 0, 0], ["As", "8f", 0.4396, 0.25, 0.125]], "relaxed_in": "r²SCAN+rVV10", "starting_structure": "a calculated one from the Materials Project"}, "values": {"trapping_energy_eV": 0.0}, "ground_state": {"method": "r²SCAN+rVV10", "program": "our DFT code", "energy_above_hull_meV_per_atom": 0, "magnetic_order": "none"}, "notes_on_the_results": {"notes": ["The supercell has 48 atoms, and its images lie 11.3 Å apart. In that cell, at one mean-value k-point, away from Γ, VASP relaxed four starting distortions with PBEsol, in which none bound the hole, and then the likeliest of them with r²SCAN+rVV10. In r²SCAN+rVV10, at that k-point, the undistorted cell's highest filled orbital is 76% on As and 24% on Cd, counting only what lies within spheres about the atoms.", "No self-trapped hole was found. From the likeliest starting structure it spread too far to count as localised in both functionals, even when the forces that it exerts on the atoms were artificially increased. So the trapping energy is given as 0. A large polaron, wider than the cell, isn't ruled out.", "A starting distortion around a single atom was calculated for As and Cd. The valence-band top is mixed with Cd's 4d levels, which r²SCAN+rVV10 puts too high. That favours a free hole, so a hole that would trap itself may have been missed.", "The remaining notes are on the crystal's structure and ground state.", "At its size, the gap in r²SCAN+rVV10 is typically 20 to 40% too narrow, by our tests, and can be under half the real one."]}, "run_times": {"this_property": ["Our DFT code, r²SCAN single point, 2 runs (6 atoms): 3 s (81 k-points) and 14 s (256 k-points) on 4 vCPUs (AMD EPYC).", "Our DFT code, r²SCAN single point with band energies, 2 runs (6 atoms, 160 k-points): 12 s (bands at 6 k-points) and 20 s (bands at 84 k-points) on 4 vCPUs (AMD EPYC).", "Our DFT code, r²SCAN DFPT Γ-point phonons, permittivity and Born charges with their ground state (6 atoms, 160 k-points, 1,215-point k-mesh for the density and further k-points of its own for the field's response): 59 s on 16 vCPUs (AMD EPYC)."]}}